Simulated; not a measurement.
{"formula": "Sr4Se3S", "space_group": "R-3m", "property": "point defect", "of": {"defect": "Br on Se's site", "site": ["Se", "6c", 0, 0, 0.2486]}, "method": {"name": "r²SCAN+rVV10 supercell at one k-point, searched from several starting structures in PBEsol, corrected for its size, and set against HSE06's band edges", "program": "VASP 6.6.1, with our DFT code for the band edges and the permittivity, and pydefect 0.10.1 for the correction"}, "notes": ["The remaining notes are on the crystal's structure and ground state.", "The gap in r²SCAN+rVV10 is typically 20 to 30% too narrow, by our tests."], "caution": "Some of these results are doubtful; see the notes after them.", "structure": {"cell": {"a": 4.373, "c": 42.869}, "sites": [["Sr", "6c", 0, 0, 0.127], ["Sr", "6c", 0, 0, 0.3757], ["Se", "3a", 0, 0, 0], ["Se", "6c", 0, 0, 0.2486], ["S", "3b", 0, 0, 0.5]], "relaxed_in": "r²SCAN+rVV10", "starting_structure": "a calculated one from the Materials Project"}, "values": {"host_band_gap_eV": 3.09, "stable_charges": [1, 0], "transition_levels": [{"charges": "+1/0", "above_valence_band_eV": 3.04, "below_conduction_band_eV": 0.05, "kind": "shallow donor"}], "formation_energy_with_fermi_level_at_valence_band_top_eV": {"+1": -2.95, "0": 0.09}, "formation_energy_with_fermi_level_in_mid_gap_eV": -1.4, "growth_for_these_energies": {"favours_the_defect": "most", "chemical_potentials_from_elements_at_0_K_eV": {"Br": -3.64, "Se": -4.78}, "in_equilibrium_with": ["elemental Sr", "solid SrSe from the Materials Project", "solid SrBr₂ from the Materials Project"]}}, "ground_state": {"method": "r²SCAN+rVV10", "program": "our DFT code", "energy_above_hull_meV_per_atom": 4, "magnetic_order": "none"}, "notes_on_the_results": {"notes": ["Charges from +1 to −1 were calculated, in a supercell of 56 atoms whose images lie 11.6 Å apart. There, at one mean-value k-point, away from Γ, VASP relaxed ten defect structures with PBEsol, and then, with r²SCAN+rVV10, the best at each charge that the defect held. A relaxation stops, often at its first step in the second functional, once it is predicted to gain under 4 meV more in the first or 8 meV in the second, and that gain is counted. One that runs out of steps may have up to 50 meV left. The size correction (after Kumagai and Oba) uses a static permittivity of 10.2. Of two sites it is on the one that is lowest at a charge of +1, by 0.00 eV in PBEsol. Its other charges were started only there, and on another site its levels may differ.", "Aligned by the mean electrostatic potential, HSE06's valence-band top lies 0.33 eV below r²SCAN+rVV10's, and its conduction-band bottom 0.19 eV above r²SCAN+rVV10's, whose gap is 2.57 eV with the supercell's settings. Unless it is said below, a deep level stays put while those edges move, so its depth changes by that edge's shift.", "The level (+1/0) is shallow: no deeper state of its electron was found by a search that began in PBEsol, and a hydrogen-like model with a calculated band mass of 0.39 free-electron masses binds it by roughly 0.051 eV.", "At a charge of +1, it has 6 Sr at 3.23 Å, where Se had 6 Sr at 3.11 Å.", "These energies put the crystal 4 meV per atom above its competing phases of other formulas, which is within the functional's error, so it is taken as level with them, which narrows the chemical potentials' range or fixes them.", "At a charge of −1 the extra electrons spread widely from each of the search's usual starting structures that settled in PBEsol, whose conduction band lies too low. So three distorted starting structures were relaxed again at a k-point where that band lies 0.22 eV higher. None gave a settled structure with those electrons localised in the gap. A DX centre isn't ruled out.", "Br₂ is taken as no richer than at 1000 K and 1 bar, and all else is at 0 K. With the Fermi level less than 2.95 eV above the valence-band top its energy is below zero, so it would form until it had pushed the Fermi level back.", "Only the nearest neighbours are listed, so longer bonds may be left out. HSE06 often makes so wide a gap too narrow, by a few tenths of an eV or, in the widest, by over 2 eV, so levels may lie further from one edge or both than is given, and one just inside the true gap may be missed. The edges' error also passes into the formation energies of charged states, and of those with a shallow or localised carrier."], "on_the_method": {"known_error": "Twenty donors' levels were 0.15 eV from measured ones on average, but the seven deeper than 0.1 eV were 0.4 off and the worst 1.4; formation energies were 0.5 eV off for Schottky and Frenkel pairs, nearly all in halides, and a like calculation of neutral oxygen vacancies was 0.8 eV off."}}, "run_times": {"this_property": ["Our DFT code, r²SCAN single point, 2 runs (8 atoms): 5 s (49 k-points) and 12 s (196 k-points) on 4 vCPUs (AMD EPYC).", "Our DFT code, r²SCAN single point with band energies, 2 runs (8 atoms, 49 k-points): 9 s (bands at 9 k-points) and 11 s (bands at 41 k-points) on 4 vCPUs (AMD EPYC).", "Our DFT code, HSE06 single point with band energies (8 atoms, 49 k-points, bands at 1 k-point): 26 s on 16 vCPUs (AMD EPYC).", "Our DFT code, r²SCAN single point with band energies (8 atoms, 100 k-points, bands at 4 k-points): 16 s on 4 vCPUs (Intel Xeon).", "Our DFT code, r²SCAN DFPT Γ-point phonons, permittivity and Born charges with their ground state (8 atoms, 49 k-points, further k-points of its own for the field's response): 14 s on 16 vCPUs (AMD EPYC).", "pydefect, finite-size charge corrections, 9 runs: 2 to 3 s each on 4 vCPUs, summing to 24 s.", "Its runs, timed or not, include those on the perfect crystal, and any on an element, but not those behind its hull of competing phases."]}}